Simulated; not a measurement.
{"formula": "H3PO4", "space_group": "P2_1/c", "property": "relaxed structure and ground state", "method": {"name": "r²SCAN+D3", "program": "dft", "in_general": "The crystal is relaxed with density functional theory in a plane-wave PAW code, using r²SCAN+D3, with spin. That is r²SCAN, a meta-GGA functional, with the D3(BJ) correction for dispersion forces. DFT starts from a learned potential's guess (PET-MAD or PET-OMat) where that lies near the starting structure, and from the starting structure too where the guess goes far. A few collinear magnetic orders are tried wherever a moment survives, and the relaxation keeps the starting symmetry unless such an order lowers it. All this is at 0 K, for perfectly ordered crystals, without zero-point energy, spin–orbit coupling or a Hubbard U. D3 adds an attraction between pairs of atoms, whose strength goes by their elements and their numbers of neighbours. It is used with Becke–Johnson damping and without its three-body term. D4 has one, but its pair terms differ too, since they depend on charges and have other fitted numbers. In the binding between layers, chains or molecules, that difference outweighed the triples in about half of 38 crystals that we compared. For some elements the pairs' strength can change abruptly with the number of neighbours, which put steps of up to 75 meV per atom in the energies of their measured crystals as we scaled the cells. Such steps turned up with Cr, Mn, Fe, Co, Ni, Ge, Mo, Tc, Ru, Pd, In, Sn, W, Re, Tl and Pb, though seldom with some of them."}, "structure": {"cell": {"a": 5.661, "b": 4.758, "c": 11.397, "beta": 94.84}, "sites": [["H", "4e", 0.0267, 0.1433, 0.3235], ["H", "4e", 0.2248, 0.0628, 0.959], ["H", "4e", 0.3585, 0.0157, 0.6723], ["P", "4e", 0.2927, 0.6864, 0.8619], ["O", "4e", 0.181, 0.1102, 0.374], ["O", "4e", 0.2121, 0.6799, 0.246], ["O", "4e", 0.2228, 0.6414, 0.47], ["O", "4e", 0.4352, 0.152, 0.6191]], "relaxed_in": "r²SCAN+D3", "starting_structure": "a calculated one from the Materials Project", "before_relaxation": {"space_group": "P2_1/c", "cell": {"a": 5.748, "b": 4.732, "c": 11.495, "beta": 95.8}, "sites": [["H", "4e", 0.0158, 0.1349, 0.3232], ["H", "4e", 0.2243, 0.0757, 0.9522], ["H", "4e", 0.3652, 0.0075, 0.6711], ["P", "4e", 0.2914, 0.6886, 0.8609], ["O", "4e", 0.1715, 0.1027, 0.3732], ["O", "4e", 0.2171, 0.6781, 0.2443], ["O", "4e", 0.2274, 0.6299, 0.4655], ["O", "4e", 0.4427, 0.1413, 0.618]]}}, "values": {"volume_Å3_per_atom": 9.56, "density_g_per_cm3": 2.13, "formation_energy_eV_per_atom": -1.631, "band_gap_eV": 6.75, "least_direct_gap_eV": 6.75, "magnetic_order": "none"}, "notes_on_the_results": {"notes": ["Relaxed H₃PO₄: space group P2_1/c, 32 atoms in the primitive cell, 9.56 Å³ per atom, 2.13 g/cm³", "Neighbours: H1 and H3 have 1 O at 1.01 to 1.02 Å, and face 1 O at 1.52 to 1.54 Å (O–H···O 173 to 176°). H2 has 1 O at 0.98 Å, and faces 1 O at 1.84 Å (O–H···O 155°). P has 4 O (1 at 1.50, 1 at 1.55 and 2 at 1.56 Å). O1, O3 and O4 have 1 H at 0.98 to 1.02 Å and 1 P at 1.55 to 1.56 Å. O2 has 1 P at 1.50 Å.", "The strongest bonds, judged by their lengths, form separate H₃PO₄ groups, and the shortest contact between those is H–O at 1.52 Å. Between atoms other than H it is O–O at 2.53 Å.", "Formation energy: −1.631 eV per atom, from H₂ molecules, black P (space group Cmce; measured enthalpies usually start from red P or else from white P, which lies higher) and O₂ molecules.", "Magnetism: no moments survive from a start with parallel spins.", "Band gap (r²SCAN+D3): 6.75 eV, direct, at Γ."]}, "run_times": {"this_calculation": ["The learned potential PET-MAD, first guess at the structure, which DFT may not use (32 atoms): 15 s on 4 vCPUs (Intel Xeon).", "r²SCAN+D3 single point (32 atoms, 32 k-points, spin-polarised): 5 s on 16 vCPUs (AMD EPYC).", "r²SCAN+D3 relaxation, 2 runs (32 atoms): 8 s (128 k-points, 2 steps) and 14 s (32 k-points, 13 steps) on 16 vCPUs (AMD EPYC).", "r²SCAN+D3 single point with band energies (32 atoms, 32 k-points, bands at 92 k-points): 13 s on 16 vCPUs (AMD EPYC).", "r²SCAN+D3 single point with band energies (32 atoms, 32 k-points, bands at 5 k-points): 18 s on 4 vCPUs (Intel Xeon).", "s-dftd3, D3 dispersion energies at several volumes (32 atoms): 1 s on 4 vCPUs (Intel Xeon).", "Together these used 13 vCPU-minutes."]}}